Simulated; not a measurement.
{"formula": "La2TiO5", "space_group": "Pnma", "property": "point defect", "of": {"defect": "O vacancy", "site": ["O", "4c", 0.2618, 0.25, 0.3758]}, "method": {"name": "HSE06 supercell at one k-point, with the atoms held where r²SCAN left them after a search in PBEsol, and corrected for its size", "program": "VASP 6.6.1, with our DFT code for the band gap and the permittivities, and pydefect 0.10.1 for the correction", "known_error": "Seven anion vacancies' levels were 0.5 eV from measured ones on average."}, "notes": ["In such a compound of Ti, HSE06's gap may be too wide as well as too narrow, and the levels' depths err with it.", "The remaining notes are on the crystal's structure and ground state.", "In a wide-gap oxide of Ti, V, Nb, Ta, Mo or W, the gap in r²SCAN is typically 0 to 15% below the measured edge of absorption, by our tests."], "caution": "Some of these results are doubtful; see the notes after them.", "values": {"host_band_gap_eV": 5.12, "stable_charges": [2, 0], "further_charges_may_be_stable": true, "transition_levels": [{"charges": "+2/0", "above_valence_band_eV": 4.15, "below_conduction_band_eV": 0.98}]}, "structure": {"cell": {"a": 11.038, "b": 3.929, "c": 11.431}, "sites": [["La", "4c", 0.096, 0.25, 0.2157], ["La", "4c", 0.1364, 0.25, 0.5608], ["Ti", "4c", 0.1935, 0.25, 0.8722], ["O", "4c", 0.0385, 0.25, 0.8299], ["O", "4c", 0.2264, 0.25, 0.0337], ["O", "4c", 0.2618, 0.25, 0.3758], ["O", "4c", 0.2811, 0.25, 0.7298], ["O", "4c", 0.4915, 0.25, 0.102]], "relaxed_in": "r²SCAN", "starting_structure": "a measured one from the Crystallography Open Database"}, "ground_state": {"method": "r²SCAN", "program": "our DFT code", "energy_above_hull_meV_per_atom": 0, "magnetic_order": "none"}, "notes_on_the_results": {"notes": ["Charges from +2 to 0 were calculated, in a supercell of 96 atoms whose images lie 11.0 Å apart. There, at one mean-value k-point, away from Γ, VASP relaxed nine defect structures with PBEsol, and then, with r²SCAN, the best at each charge that the defect held. A relaxation stops, often at its first step in the second functional, once it is predicted to gain under 4 meV more in the first or 8 meV in the second, and that gain is counted. One that runs out of steps may have up to 50 meV left. The size correction (after Kumagai and Oba) uses a static permittivity of 15 to 72 by axis. Of three sites it is on the one that is lowest at a charge of +2, by 0.81 and 0.83 eV in PBEsol. Its other charges were started only there, and on another site its levels may differ. Of the five sites that O has, only three were calculated.", "VASP then ran HSE06 on three of the defect's structures and on the perfect cell, with the atoms held. Those are the states that were stable in r²SCAN or might become so, and the hybrid hasn't tested any other charge. The valence-band top is the perfect cell's highest level, moved by r²SCAN's step from its k-point to the true top, and the gap of 5.1 eV is HSE06's by our DFT code.", "As the Fermi level rises through the gap, the defect's charge goes from +2 to 0. (+2/0) lies 4.15 eV above the valence-band top and 0.98 eV below the conduction-band bottom. It takes more than one electron at once, but there the charge +1 lies 0.04 eV higher, so near that a negative U isn't shown. No negative state was found to be stable in the gap.", "Counting from the valence-band top, the study from r²SCAN's energies, in the same gap, has (+2/+1) at 4.04 eV; (+1/0) at 4.04 eV.", "At a charge of +2, its 2 nearest Ti (at first 2.03 Å away) move about 0.25 Å outwards. At a charge of 0, its 2 nearest Ti (at first 2.03 Å away) move about 0.15 Å outwards.", "No run was made at a negative charge, since the search stops where PBEsol shows no level of the defect's own for more electrons, so such a state isn't ruled out."]}, "run_times": {"this_property": ["Our DFT code, r²SCAN single point (32 atoms, 20 k-points): 21 s on 4 vCPUs (AMD EPYC).", "Our DFT code, HSE06 single point with band energies (32 atoms, 12 k-points, bands at 2 k-points): 4.9 min on 16 vCPUs (AMD EPYC).", "Our DFT code, r²SCAN single point with band energies (32 atoms, 48 k-points, bands at 4 k-points): 12 s on 16 vCPUs (AMD EPYC).", "Our DFT code, r²SCAN DFPT Γ-point phonons, permittivity and Born charges with their ground state (32 atoms, 20 k-points, further k-points of its own for the field's response): 1.9 min on 16 vCPUs (AMD EPYC).", "pydefect, finite-size charge corrections, 10 runs: 2 to 5 s each on 4 vCPUs (AMD EPYC), summing to 38 s.", "Its runs, timed or not, include those on the perfect crystal, and the semilocal search for the defect's structures."]}}